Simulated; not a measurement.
{"formula": "SrCa2RhO5", "space_group": "Immm", "property": "Bader charges", "method": {"name": "r²SCAN, with Bader's analysis of the density", "program": "our DFT code", "known_error": "In our tests on over 100 crystals, our DFT code's and VASP's mean charges of an element differed by 0.01 e in the median, and by about 0.3 e at most, in perchlorates, where our DFT code's match a calculation with all the electrons."}, "notes": ["Sites are numbered by element in the order of the structure's list, and are given only where an element's atoms differ by 0.05 e or more.", "A range is over the atoms of one site, which the magnetic order or its distortion makes unlike.", "A Bader charge is not an oxidation state: in a salt it's usually smaller, and in an alloy it also counts how the atoms share the space.", "Our own script averages the atoms' charges, and gives any maximum of the density on a bond between two like atoms of a non-metal or metalloid to those atoms.", "The remaining notes are on the crystal's structure and ground state.", "r²SCAN can choose the wrong magnetic order, or give one to a crystal that really has none."], "caution": "The crystal's structure or ground state is in some doubt; see the notes after the results.", "structure": {"cell": {"a": 3.717, "b": 5.712, "c": 11.269}, "sites": [["Sr", "2a", 0, 0, 0], ["Ca", "4j", 0.5, 0, 0.2865], ["Rh", "2c", 0.5, 0.5, 0], ["O", "2d", 0.5, 0, 0.5], ["O", "8l", 0, 0.2428, 0.3678]], "relaxed_in": "r²SCAN", "starting_structure": "a calculated one from the Alexandria database"}, "values": {"mean_charges_e": {"Sr": 1.62, "Ca": 1.55, "Rh": 1.6, "O": -1.26}, "charges_of_unlike_sites_e": {"O1": {"from": -1.1, "to": -1.03}, "O2": -1.32}, "mean_basin_volumes_Å3": {"Sr": 17.3, "Ca": 11.7, "Rh": 10.2, "O": 13.7}}, "ground_state": {"method": "r²SCAN", "program": "our DFT code", "energy_above_hull_meV_per_atom": 39, "magnetic_order": "antiferromagnetic"}, "notes_on_the_results": {"notes": ["The remaining notes are on the crystal's structure and ground state.", "In its magnetic order, a distortion shifts atoms by up to 0.03 Å, which is averaged out in the structure that is given.", "Without a U, the gap in r²SCAN of a compound with moments on an open d shell can be several times too narrow.", "The ground state leaves out spin–orbit coupling, which is strong on Rh, and can change or remove the moments, and with them the order and any gap."]}, "run_times": {"this_property": ["Our DFT code, r²SCAN single point with Bader charges (36 atoms, 144 k-points, spin-polarised): 63 s on 16 vCPUs (AMD EPYC)."]}}